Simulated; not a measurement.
{"formula": "YAl3N4", "space_group": "Cm", "property": "a dopant's or impurity's charge states, levels and formation energy", "of": {"defect": "B on N's site", "site": ["N", "2a", 0.5731, 0, 0.2669]}, "series": ["Guests on N's site in YAl3N4 (Cm)", "B on N's site in different crystals"], "results": {"r²SCAN": {"method": {"name": "r²SCAN supercell at one k-point, searched from several starting structures in PBEsol, with more supplied afterwards, corrected for its size, and set against HSE06's band edges, with the energies of the states that are stable or nearly so from a larger supercell of 144 atoms", "program": "VASP 6.6.1 for the supercells and the alignment of the band edges, and our DFT code for the host's permittivities, gap in HSE06 and competing phases, with our own scripts for the search, the relaxations and the size correction", "known_error": "As it's run here, against 16 measured levels of s and p elements on a site (12 in Si or Ge), this method was 0.09 eV off on average, or 7% of the gap (34% at worst), where guessing mid-gap is 31% off. That passed our mark. It gave no value for 2 more. The tests of the method as it's run here weren't blind: the calculation, and our rules for which values count, were refined after results on those cases had been seen, though nothing was fitted to them. Formation energies were checked only for 8 interstitial 3d metals in Si, and were 0.43 eV (16%) from measured ones on average, and mostly too low.", "formation_energies": "They are VASP's, all lowered by 0.15 eV, which is our DFT code's difference from it on single points at a charge of +2, each with its own elements. That is because VASP's PAW files here are lighter. At a charge of +5 the shifted energy still lies about 0.13 eV above our DFT code's."}, "values": {"host_band_gap_in_HSE06_eV": 3.71, "stable_charges": [5, 4, 2, 1, 0, -1], "transition_levels": [{"charges": "+5/+4", "above_valence_band_eV": 0.69, "below_conduction_band_eV": 3.02}, {"charges": "+4/+2", "above_valence_band_eV": 0.85, "below_conduction_band_eV": 2.86}, {"charges": "+2/+1", "above_valence_band_eV": 2.35}, {"charges": "+1/0", "above_valence_band_eV": 2.63, "below_conduction_band_eV": 1.08}, {"charges": "0/-1", "above_valence_band_eV": 3.53, "below_conduction_band_eV": 0.18}], "formation_energy_with_fermi_level_at_valence_band_top_eV": {"+6": -4.82, "+5": -5.06, "+4": -4.37, "+3": -3.11, "+2": -2.67, "+1": -0.32, "0": 2.31, "-1": 5.84, "-2": 9.97}, "formation_energy_with_fermi_level_in_mid_gap_eV": 1.04, "growth_for_these_energies": {"favours_the_defect": "most", "chemical_potentials_from_elements_at_0_K_eV": {"B": -0.57, "N": -2.89}, "in_equilibrium_with": ["the phases into which the crystal would decompose, in its place", "solid YAl₂ from the Materials Project", "solid YB₄ from the Materials Project", "solid AlN from the Materials Project", "solid YN from the Materials Project"]}, "unpaired_electrons": {"+5": 1, "+4": 0, "+2": 0, "+1": 1, "0": 0, "-1": 1}, "capture_of_a_carrier": {"charge_before": 1, "captures": "hole", "zero_phonon_line_eV": 2.35, "relaxation_energy_eV": 0.62, "mean_phonon_energy_meV": 93, "huang_rhys_factor": 6.7, "classical_barrier_to_nonradiative_capture_eV": 1.19, "emission_peak_if_radiative_eV": 1.72, "emission_width_at_300_K_eV": 0.58}}, "bader_charges": {"method": "Bader's partition of r²SCAN's density in our DFT code, on VASP's structures and spins, in units of e. They are usually much smaller than formal charges.", "doubt": "For this defect, or for many in silicon, our DFT code warned of the partition, or left some electrons in basins without a nucleus. So all these charges may be far off.", "by_the_cell's_charge": {"+5": {"guest": 2.11, "atom_that_it_replaces": -2.17, "nearest_neighbours": [{"element": "N", "count": 3, "mean_charge": -2.31, "in_the_perfect_crystal": -2.39}]}, "+4": {"guest": 1.91, "atom_that_it_replaces": -2.17, "nearest_neighbours": [{"element": "N", "count": 3, "mean_charge": -2.31, "in_the_perfect_crystal": -2.39}]}, "+2": {"atom_that_it_replaces": -2.17, "nearest_neighbours": [{"element": "N", "count": 1, "mean_charge": -2.32, "in_the_perfect_crystal": -2.46}]}, "+1": {"guest": -0.06, "atom_that_it_replaces": -2.17, "nearest_neighbours": [{"element": "N", "count": 1, "mean_charge": -2.31, "in_the_perfect_crystal": -2.46}]}, "0": {"guest": -0.4, "atom_that_it_replaces": -2.17, "nearest_neighbours": [{"element": "N", "count": 1, "mean_charge": -2.48, "in_the_perfect_crystal": -2.46}]}, "−1": {"guest": -0.93, "atom_that_it_replaces": -2.17, "nearest_neighbours": [{"element": "N", "count": 1, "mean_charge": -2.53, "in_the_perfect_crystal": -2.46}]}}}, "second_code": {"method": "Our DFT code repeated the stable states in r²SCAN as single points on VASP's structures and spins, with its own PAW files and its own energies of the elements. It then searched each for a lower electronic state, with the spin free and the atoms held. The structures, the band edges, any change in a larger supercell and any hydrogen-like estimate are taken from the first calculation, so those aren't checked.", "levels_above_valence_band": {"(+5/+4)": {"VASP_eV": 0.69, "dft_eV": 0.74}, "(+4/+2)": {"VASP_eV": 0.85, "dft_eV": 0.89, "difference_as_percent_of_the_gap": 1.1}, "(+2/+1)": {"VASP_eV": 2.35, "dft_eV": 2.37, "difference_as_percent_of_the_gap": 0.7}, "(+1/0)": {"VASP_eV": 2.63, "dft_eV": 2.63, "difference_as_percent_of_the_gap": 0.0}, "(0/−1)": {"VASP_eV": 3.53, "dft_eV": 3.54, "difference_as_percent_of_the_gap": 0.3}}, "formation_energy_from_the_elements_in_mid_gap": {"VASP_eV": 3.51, "dft_eV": 3.36, "difference_as_percent": -4.2}, "search_by_charge": {"+5": "It found no state more than 0.05 eV lower.", "+4": "It found no state more than 0.05 eV lower.", "+2": "It found no state more than 0.05 eV lower.", "+1": "It found no state more than 0.05 eV lower.", "0": "It found no state more than 0.05 eV lower.", "−1": "It found no state more than 0.05 eV lower."}}, "g0w0": {"method": "Our DFT code ran G₀W₀ from r²SCAN, without spin–orbit coupling, on the host's own cell, with a k-mesh of 4×3×4, and on the defect's closed shells, with the supercell's 72 sites and one k-point. A closed shell's quasiparticle gives the level with the atoms held, and our own code corrects that for the cell's size, taking its charge as a point. VASP's energy of the relaxation that follows is added where an electron leaves, and subtracted where one arrives. A level that takes several electrons at once is the mean of its steps. These levels weren't converged in the cell's size or checked against measurements, and a d or f level can depend strongly on the functional from which G₀W₀ starts.", "host's_gap_eV": 4.09, "levels": {"(+5/+4)": {"r²SCAN's_level_as_percent_of_HSE06's_gap": 18, "G₀W₀'s_level_above_its_valence_band_eV": 0.64, "as_percent_of_its_gap": 16, "steps": [{"from_charge": 4, "to_charge": 5, "G₀W₀'s_level_with_the_atoms_held_eV": 0.0, "change_in_a_larger_supercell_eV": -0.02}]}, "(+4/+2)": {"r²SCAN's_level_as_percent_of_HSE06's_gap": 23, "G₀W₀'s_level_above_its_valence_band_eV": 0.88, "as_percent_of_its_gap": 21, "steps": [{"from_charge": 4, "to_charge": 3, "G₀W₀'s_level_with_the_atoms_held_eV": 2.19, "change_in_a_larger_supercell_eV": -0.37}, {"from_charge": 2, "to_charge": 3, "G₀W₀'s_level_with_the_atoms_held_eV": 0.03, "r²SCAN's_relaxation_energy_eV": 1.03, "change_in_a_larger_supercell_eV": -0.67}]}, "(+2/+1)": {"r²SCAN's_level_as_percent_of_HSE06's_gap": 63, "G₀W₀'s_level_above_its_valence_band_eV": 2.44, "as_percent_of_its_gap": 60, "steps": [{"from_charge": 2, "to_charge": 1, "G₀W₀'s_level_with_the_atoms_held_eV": 3.16, "change_in_a_larger_supercell_eV": -0.06}]}, "(+1/0)": {"r²SCAN's_level_as_percent_of_HSE06's_gap": 71, "G₀W₀'s_level_above_its_valence_band_eV": 2.63, "as_percent_of_its_gap": 64, "steps": [{"from_charge": 0, "to_charge": 1, "G₀W₀'s_level_with_the_atoms_held_eV": 1.85, "r²SCAN's_relaxation_energy_eV": 0.6, "change_in_a_larger_supercell_eV": 0.18}]}, "(0/−1)": {"r²SCAN's_level_as_percent_of_HSE06's_gap": 95, "G₀W₀'s_level_above_its_valence_band_eV": 3.7, "as_percent_of_its_gap": 90, "steps": [{"from_charge": 0, "to_charge": -1, "G₀W₀'s_level_with_the_atoms_held_eV": 4.23, "r²SCAN's_relaxation_energy_eV": 0.6, "change_in_a_larger_supercell_eV": 0.07}]}}}}, "HSE06": {"method": {"name": "HSE06 supercell at one k-point, with the atoms relaxed from where r²SCAN left them after a search in PBEsol, and also from where the other hybrid did, and from the structures that were supplied afterwards, and corrected for its size, with r²SCAN's changes of energy in a larger supercell of 144 atoms", "program": "Our DFT code, after the semilocal runs in VASP 6.6.1, with our own scripts for the search, the relaxations and the size correction", "known_error": "As it's run here, against 18 measured levels of s and p elements on a site (13 in Si or Ge), this method was 0.08 eV off on average, or 9% of the gap (36% at worst), and mostly too high, where guessing mid-gap is 32% off. That passed our mark. The tests of the method as it's run here weren't blind: the calculation, and our rules for which values count, were refined after results on those cases had been seen, though nothing was fitted to them."}, "values": {"host_band_gap_eV": 3.73, "stable_charges": [5, 4, 2, 1, 0, -1], "transition_levels": [{"charges": "+5/+4", "above_valence_band_eV": 0.59, "below_conduction_band_eV": 3.14}, {"charges": "+4/+2", "above_valence_band_eV": 0.93, "below_conduction_band_eV": 2.8}, {"charges": "+2/+1", "above_valence_band_eV": 2.35, "below_conduction_band_eV": 1.38}, {"charges": "+1/0", "above_valence_band_eV": 2.54, "below_conduction_band_eV": 1.19}, {"charges": "0/-1", "above_valence_band_eV": 3.55, "below_conduction_band_eV": 0.18}]}}, "DD-RSH-CAM": {"method": {"name": "DD-RSH-CAM supercell at one k-point, with the atoms relaxed from where r²SCAN left them after a search in PBEsol, and also from where the other hybrid did, and from the structures that were supplied afterwards, and corrected for its size, with r²SCAN's changes of energy in a larger supercell of 144 atoms", "program": "Our DFT code, after the semilocal runs in VASP 6.6.1, with our own scripts for the search, the relaxations and the size correction", "known_error": "As it's run here, against 16 measured levels of s and p elements on a site (13 in Si or Ge), this method was 0.10 eV off on average, or 10% of the gap (42% at worst), and mostly too high, where guessing mid-gap is 31% off. That passed our mark. It gave no value for 2 more. The tests of the method as it's run here weren't blind: the calculation, and our rules for which values count, were refined after results on those cases had been seen, though nothing was fitted to them."}, "values": {"host_band_gap_eV": 4.26, "stable_charges": [6, 5, 4, 2, 1, 0, -1, -2], "transition_levels": [{"charges": "+6/+5", "above_valence_band_eV": 0.06, "below_conduction_band_eV": 4.2}, {"charges": "+5/+4", "above_valence_band_eV": 1.02, "below_conduction_band_eV": 3.24}, {"charges": "+4/+2", "above_valence_band_eV": 1.38, "below_conduction_band_eV": 2.88}, {"charges": "+2/+1", "above_valence_band_eV": 2.82, "below_conduction_band_eV": 1.44}, {"charges": "+1/0", "above_valence_band_eV": 3.02, "below_conduction_band_eV": 1.24}, {"charges": "0/-1", "above_valence_band_eV": 4.04, "below_conduction_band_eV": 0.22}, {"charges": "-1/-2", "above_valence_band_eV": 4.06, "below_conduction_band_eV": 0.2}]}}}, "formation_energy_from_the_elements_in_mid_gap": {"about": "The guest comes from its element at 0 K, and any atom that it replaces returns to its own, so no compound limits their chemical potentials. The Fermi level is in the middle of HSE06's gap, and each method has its own lowest charge there. The elements have r²SCAN's structures and magnetic orders in each method, but for weak moments and moves worth under 0.05 eV, and any change that r²SCAN found in a larger supercell is added in each, unless the notes on HSE06 say otherwise. Unless it's noted otherwise, the r²SCAN and rev-vdW-DF2 values are VASP's, shifted by our DFT code's difference from it on single points in r²SCAN. The HSE06 value comes from the same code and supercells as its levels, with no dispersion forces. The rev-vdW-DF2 value comes from single points in VASP on r²SCAN's structures and spins, at each charge within 0.5 eV of the lowest in r²SCAN. HSE06's and rev-vdW-DF2's formation energies haven't been checked against measurements.", "r²SCAN": {"program": "VASP, shifted towards our DFT code", "charge": 2, "energy_eV": 3.36}, "HSE06": {"program": "our DFT code", "charge": 2, "energy_eV": 3.25, "by_charge_with_fermi_level_at_valence_band_top_eV": {"+5": -2.93, "+4": -2.34, "+2": -0.48, "+1": 1.88, "0": 4.41, "−1": 7.96}}, "rev-vdW-DF2": {"program": "VASP, shifted towards our DFT code", "charge": 2, "energy_eV": 3.45}, "agreement": {"on_the_sign": "they agree", "spread_eV": 0.2, "spread_as_percent_of_the_mean_size": 6}}, "explaining_quantities": {"about": "These are for the first supercell, and the charges that came out stable, except those whose energy is only an estimate. Each functional relaxes from the last one's structure, and stops once it's predicted to gain under 8 meV more (16 in r²SCAN, after its first step), so distances may be a few hundredths of an Å off its own minimum, or still the last one's. One k-point can split bonds that should be equal, by as much as 6% for a soft centre in a narrow gap, and so a splitting of that size doesn't show a real distortion. A guest's move off its site may be false too. Orbitals are Kohn–Sham ones at the supercell's one k-point, which misses the band edges, and count from that functional's own valence-band top with no correction for the cell's charge, so they aren't transition levels. The nearest atoms needn't all be bonded.", "host_band_edges_on_r²SCAN's_structure_with_the_mean_potentials_aligned": {"r²SCAN": {"valence_band_top_eV": 0.0, "conduction_band_bottom_eV": 2.99}, "HSE06": {"valence_band_top_eV": -0.67, "conduction_band_bottom_eV": 3.04}}, "host_static_permittivity_in_r²SCAN_principal_values": [9.7, 9.8, 11.6], "r²SCAN": {"moments_and_shares": "within VASP's atomic spheres", "nearest_atoms_of_the_replaced_atom_Å": {"Al": [1.85, 1.86], "Y": [2.13, 2.13]}, "by_charge": {"+5": {"nearest_atoms_Å": {"N": [1.54, 1.54], "Al": [2.26]}, "guest_off_its_site_Å": 2.84, "largest_move_of_a_host_atom_Å": 1.46, "the_cell's_moment_μB": 1, "moment_on_the_guest_μB": 0.0, "highest_filled_orbital": {"eV": 0.56, "percent_on_the_guest": 0}, "lowest_empty_orbital": {"eV": 2.02, "percent_on_the_guest": 1}}, "+4": {"nearest_atoms_Å": {"N": [1.58, 1.58], "Al": [2.32]}, "guest_off_its_site_Å": 2.74, "largest_move_of_a_host_atom_Å": 1.43, "the_cell's_moment_μB": 0, "highest_filled_orbital": {"eV": 1.12, "percent_on_the_guest": 2}, "lowest_empty_orbital": {"eV": 2.42, "percent_on_the_guest": 8}}, "+2": {"nearest_atoms_Å": {"N": [1.32], "Al": [2.35, 2.41], "Y": [2.83]}, "guest_off_its_site_Å": 2.35, "largest_move_of_a_host_atom_Å": 0.97, "the_cell's_moment_μB": 0, "highest_filled_orbital": {"eV": 0.53, "percent_on_the_guest": 5}, "lowest_empty_orbital": {"eV": 2.62, "percent_on_the_guest": 20}}, "+1": {"nearest_atoms_Å": {"N": [1.37], "Al": [2.22, 2.28], "Y": [2.77]}, "guest_off_its_site_Å": 2.33, "largest_move_of_a_host_atom_Å": 0.86, "the_cell's_moment_μB": 1, "moment_on_the_guest_μB": 0.15, "highest_filled_orbital": {"eV": 1.94, "percent_on_the_guest": 21}, "lowest_empty_orbital": {"eV": 2.79, "percent_on_the_guest": 15}}, "0": {"nearest_atoms_Å": {"N": [1.41], "Al": [2.06, 2.19, 2.61]}, "guest_off_its_site_Å": 2.83, "largest_move_of_a_host_atom_Å": 0.89, "the_cell's_moment_μB": 0, "highest_filled_orbital": {"eV": 1.62, "percent_on_the_guest": 13}, "lowest_empty_orbital": {"eV": 3.05, "percent_on_the_guest": 34}}, "-1": {"nearest_atoms_Å": {"N": [1.49], "Al": [2.02, 2.15, 2.51]}, "guest_off_its_site_Å": 2.89, "largest_move_of_a_host_atom_Å": 1.01, "the_cell's_moment_μB": 1, "moment_on_the_guest_μB": 0.23, "highest_filled_orbital": {"eV": 2.32, "percent_on_the_guest": 38}, "lowest_empty_orbital": {"eV": 3.4, "percent_on_the_guest": 8}}}}, "HSE06": {"moments_and_shares": "Hirshfeld's and Voronoi's, in our DFT code", "nearest_atoms_of_the_replaced_atom_Å": {"Al": [1.85, 1.86], "Y": [2.12, 2.12]}, "by_charge": {"+5": {"nearest_atoms_Å": {"N": [1.53, 1.53], "Al": [2.26]}, "guest_off_its_site_Å": 2.85, "largest_move_of_a_host_atom_Å": 1.46, "the_cell's_moment_μB": 1, "moment_on_the_guest_μB": 0.03, "highest_filled_orbital": {"eV": 0.87, "percent_on_the_guest": 4}, "lowest_empty_orbital": {"eV": 2.78, "percent_on_the_guest": 4}}, "+4": {"nearest_atoms_Å": {"N": [1.57, 1.57], "Al": [2.31]}, "guest_off_its_site_Å": 2.75, "largest_move_of_a_host_atom_Å": 1.44, "the_cell's_moment_μB": 0, "highest_filled_orbital": {"eV": 1.44, "percent_on_the_guest": 7}, "lowest_empty_orbital": {"eV": 3.35, "percent_on_the_guest": 9}}, "+2": {"nearest_atoms_Å": {"N": [1.3], "Al": [2.37, 2.45, 2.83]}, "guest_off_its_site_Å": 2.36, "largest_move_of_a_host_atom_Å": 0.99, "the_cell's_moment_μB": 0, "highest_filled_orbital": {"eV": 0.86, "percent_on_the_guest": 6}, "lowest_empty_orbital": {"eV": 3.59, "percent_on_the_guest": 21}}, "+1": {"nearest_atoms_Å": {"N": [1.36], "Al": [2.23, 2.31], "Y": [2.79]}, "guest_off_its_site_Å": 2.35, "largest_move_of_a_host_atom_Å": 0.86, "the_cell's_moment_μB": 1, "moment_on_the_guest_μB": 0.22, "highest_filled_orbital": {"eV": 2.31, "percent_on_the_guest": 24}, "lowest_empty_orbital": {"eV": 3.63, "percent_on_the_guest": 17}}, "0": {"nearest_atoms_Å": {"N": [1.41], "Al": [2.08, 2.18, 2.61]}, "guest_off_its_site_Å": 2.82, "largest_move_of_a_host_atom_Å": 0.88, "the_cell's_moment_μB": 0, "highest_filled_orbital": {"eV": 1.97, "percent_on_the_guest": 18}, "lowest_empty_orbital": {"eV": 3.94, "percent_on_the_guest": 35}}, "-1": {"nearest_atoms_Å": {"N": [1.49], "Al": [2.04, 2.14, 2.53]}, "guest_off_its_site_Å": 2.87, "largest_move_of_a_host_atom_Å": 1.0, "the_cell's_moment_μB": 1, "moment_on_the_guest_μB": 0.34, "highest_filled_orbital": {"eV": 2.69, "percent_on_the_guest": 41}, "lowest_empty_orbital": {"eV": 4.17, "percent_on_the_guest": 12}}}}, "DD-RSH-CAM": {"moments_and_shares": "Hirshfeld's and Voronoi's, in our DFT code", "nearest_atoms_of_the_replaced_atom_Å": {"Al": [1.85, 1.86], "Y": [2.12, 2.12]}, "by_charge": {"+6": {"nearest_atoms_Å": {"Al": [2.25]}, "guest_off_its_site_Å": 2.87, "largest_move_of_a_host_atom_Å": 1.45, "the_cell's_moment_μB": 0, "highest_filled_orbital": {"eV": 0.09, "percent_on_the_guest": 0}, "lowest_empty_orbital": {"eV": 2.78, "percent_on_the_guest": 4}}, "+5": {"nearest_atoms_Å": {"Al": [2.26]}, "guest_off_its_site_Å": 2.86, "largest_move_of_a_host_atom_Å": 1.46, "the_cell's_moment_μB": 1, "moment_on_the_guest_μB": 0.03, "highest_filled_orbital": {"eV": 1.02, "percent_on_the_guest": 4}, "lowest_empty_orbital": {"eV": 3.46, "percent_on_the_guest": 4}}, "+4": {"nearest_atoms_Å": {"N": [1.56, 1.56], "Al": [2.3]}, "guest_off_its_site_Å": 2.79, "largest_move_of_a_host_atom_Å": 1.44, "the_cell's_moment_μB": 0, "highest_filled_orbital": {"eV": 1.66, "percent_on_the_guest": 6}, "lowest_empty_orbital": {"eV": 4.1, "percent_on_the_guest": 9}}, "+2": {"nearest_atoms_Å": {"N": [1.3], "Al": [2.39, 2.47, 2.82]}, "guest_off_its_site_Å": 2.39, "largest_move_of_a_host_atom_Å": 0.99, "the_cell's_moment_μB": 0, "highest_filled_orbital": {"eV": 1.0, "percent_on_the_guest": 5}, "lowest_empty_orbital": {"eV": 4.3, "percent_on_the_guest": 19}}, "+1": {"nearest_atoms_Å": {"N": [1.35], "Al": [2.25, 2.34], "Y": [2.81]}, "guest_off_its_site_Å": 2.39, "largest_move_of_a_host_atom_Å": 0.86, "the_cell's_moment_μB": 1, "moment_on_the_guest_μB": 0.21, "highest_filled_orbital": {"eV": 2.5, "percent_on_the_guest": 23}, "lowest_empty_orbital": {"eV": 4.35, "percent_on_the_guest": 15}}, "0": {"nearest_atoms_Å": {"N": [1.4], "Al": [2.08, 2.19, 2.62]}, "guest_off_its_site_Å": 2.83, "largest_move_of_a_host_atom_Å": 0.87, "the_cell's_moment_μB": 0, "highest_filled_orbital": {"eV": 2.2, "percent_on_the_guest": 18}, "lowest_empty_orbital": {"eV": 4.69, "percent_on_the_guest": 33}}, "-1": {"nearest_atoms_Å": {"N": [1.49], "Al": [2.04, 2.14, 2.54]}, "guest_off_its_site_Å": 2.88, "largest_move_of_a_host_atom_Å": 0.98, "the_cell's_moment_μB": 1, "moment_on_the_guest_μB": 0.34, "highest_filled_orbital": {"eV": 2.93, "percent_on_the_guest": 41}, "lowest_empty_orbital": {"eV": 4.9, "percent_on_the_guest": 10}}, "-2": {"nearest_atoms_Å": {"Al": [2.12, 2.18, 2.65]}, "guest_off_its_site_Å": 2.85, "largest_move_of_a_host_atom_Å": 1.13, "the_cell's_moment_μB": 0, "moment_on_the_guest_μB": 0.29, "highest_filled_orbital": {"eV": 2.6, "percent_on_the_guest": 6}, "lowest_empty_orbital": {"eV": 4.57, "percent_on_the_guest": 23}}}}}, "structure": {"host": {"relaxed_in": "r²SCAN", "relaxed_by": "our DFT code", "cell": {"a": 11.845, "b": 3.271, "c": 5.736, "beta": 118.34}, "sites": [["Y", "2a", 0, 0, 0], ["Al", "2a", 0.2359, 0, 0.8852], ["Al", "2a", 0.4979, 0, 0.4855], ["Al", "2a", 0.7508, 0, 0.414], ["N", "2a", 0.053, 0, 0.6809], ["N", "2a", 0.3036, 0, 0.2896], ["N", "2a", 0.5731, 0, 0.2669], ["N", "2a", 0.7878, 0, 0.784]], "starting_structure": "an ordered model of a disordered alloy, made by putting other elements into a structure from the Materials Project or the Crystallography Open Database and relaxing it with the learned potential PET-OMat"}, "defect_in_r²SCAN": {"supercell_vectors_Å": [[0.0, -9.812, 0.0], [9.133, 0.0, 5.029], [-8.634, -4.906, 5.067]], "the_16_nearest_atoms_from_the_guest_by_charge_Å": {"+5": [["N", -0.68, 0.0, 1.34], ["N", 0.28, 1.27, -0.83], ["N", 0.28, -1.27, -0.83], ["Al", -0.39, 0.0, -2.23], ["Al", 0.95, 0.0, 2.39], ["Y", 2.47, 1.53, -0.02], ["Y", 2.49, -1.52, -0.02], ["Al", -1.62, 1.73, 1.97], ["Al", -1.63, -1.73, 1.97], ["Y", -3.18, 0.0, -0.14], ["N", -2.31, 0.0, -2.25], ["Al", -0.41, -3.24, -0.65], ["Al", -0.41, 3.24, -0.65], ["N", -0.66, -3.29, 1.33], ["N", -0.66, 3.29, 1.33], ["N", 1.3, 1.61, 3.19]], "+4": [["N", -0.8, 0.0, 1.29], ["N", 0.19, -1.28, -0.91], ["N", 0.19, 1.28, -0.91], ["Al", -0.49, 0.0, -2.26], ["Al", 1.0, 0.0, 2.21], ["Y", 2.35, 1.54, -0.13], ["Y", 2.36, -1.53, -0.12], ["Al", -1.7, 1.7, 1.9], ["Al", -1.7, -1.7, 1.9], ["Y", -3.21, 0.0, -0.2], ["Al", -0.5, -3.22, -0.71], ["N", -2.4, 0.0, -2.33], ["Al", -0.5, 3.23, -0.71], ["N", -0.74, -3.29, 1.27], ["N", -0.74, 3.29, 1.27], ["N", 1.21, -1.6, 3.16]], "+2": [["N", -1.29, 0.0, 0.28], ["Al", 1.76, 0.01, 1.56], ["Al", -0.56, 0.0, -2.34], ["Y", 2.15, -1.47, -1.1], ["Al", -2.04, -1.76, 0.88], ["Y", 2.15, 1.48, -1.11], ["Al", -2.04, 1.77, 0.88], ["N", 0.31, -1.65, -2.42], ["N", 0.31, 1.65, -2.42], ["N", 1.15, -1.65, 2.18], ["N", 1.15, 1.66, 2.17], ["N", -0.93, -3.25, 0.21], ["N", -0.93, 3.25, 0.21], ["Al", 0.88, -3.27, 1.17], ["Al", 0.88, 3.28, 1.17], ["N", -2.29, 0.0, -3.0]], "+1": [["N", -1.31, 0.0, 0.42], ["Al", -0.51, 0.0, -2.16], ["Al", 1.62, 0.0, 1.61], ["Y", 2.08, 1.48, -1.07], ["Y", 2.08, -1.48, -1.07], ["Al", -2.06, -1.72, 0.95], ["Al", -2.06, 1.71, 0.95], ["N", 0.29, 1.7, -2.41], ["N", 0.29, -1.71, -2.41], ["N", 1.1, 1.68, 2.29], ["N", 1.1, -1.68, 2.29], ["N", -0.96, 3.24, 0.29], ["N", -0.96, -3.25, 0.29], ["Al", 0.85, 3.26, 1.25], ["Al", 0.85, -3.26, 1.25], ["N", -2.23, 0.0, -2.89]], "0": [["N", -0.56, 0.0, 1.29], ["Al", -0.1, 0.0, -2.06], ["Al", 1.55, 0.0, 1.55], ["Al", -1.55, -1.71, 1.21], ["Al", -1.55, 1.72, 1.21], ["N", 0.81, -1.68, -2.27], ["N", 0.81, 1.69, -2.28], ["Y", 2.6, -1.46, -0.9], ["Y", 2.6, 1.48, -0.9], ["Y", -3.06, 0.0, -1.09], ["N", -0.46, -3.23, 0.48], ["N", -0.46, 3.24, 0.48], ["N", 1.63, -1.66, 2.39], ["N", 1.63, 1.67, 2.39], ["N", -1.77, 0.0, -2.93], ["N", -3.15, -1.62, 0.31]], "-1": [["N", -0.5, 0.01, 1.4], ["Al", -0.03, 0.0, -2.02], ["Al", 1.53, 0.01, 1.51], ["Al", -1.45, -1.67, 1.19], ["Al", -1.45, 1.68, 1.19], ["N", 0.88, -1.69, -2.34], ["N", 0.88, 1.7, -2.34], ["Y", -2.93, 0.0, -1.09], ["Y", 2.62, -1.49, -0.92], ["Y", 2.61, 1.5, -0.92], ["N", -0.39, -3.26, 0.49], ["N", -0.39, 3.27, 0.49], ["N", 1.71, -1.65, 2.38], ["N", 1.71, 1.67, 2.38], ["N", -1.68, 0.01, -2.96], ["N", -3.08, -1.62, 0.31]]}}}, "notes": {"on all the methods": ["Charges from +6 to −2 were calculated, in a supercell of 72 atoms whose images lie 9.8 Å apart. There, at one mean-value k-point, away from Γ, VASP relaxed 317 defect structures with PBEsol, and then, with r²SCAN, the best at each charge that the defect held. A relaxation stops, often at its first step in the second functional, once it is predicted to gain under 4 meV more in the first or 8 meV in the second (16 after its first step), and that gain is counted. One that runs out of steps may have up to 50 meV left. The size correction (after Kumagai and Oba) uses a static permittivity of 9.7 to 11.6 by axis. Of the structures in PBEsol, 108 began from random distortions on the reported site, at charges of +6, +5, +4, +3, +2, +1, 0, −1 and −2, and 14 of these came to no usable end. Where PBEsol left other forms near the best there, the lowest few were relaxed in r²SCAN too. Last, eleven in PBEsol began from the best structure of a nearby charge. That stage found no clearly lower state that is counted. After all that, one more structure on the reported site was supplied, since other runs of ours suggested a lower state or a further stable charge. At −2 there was one from an earlier pass of this study, which only a hybrid had reached. That one was relaxed in r²SCAN in the first supercell and, if it was sound there, in the larger one, which decides. At −2 it gave no clearly lower state that is counted in r²SCAN. Each of three sites of N had its own search through the charges. The numbers here are for the site N3, on which the defect costs least in r²SCAN, to within 0.05 eV, at a charge of +1. Of the four sites that N has, only three were calculated.", "The levels on the other sites are only for information, and are from r²SCAN's energies in the first supercell, counted from HSE06's valence-band top.", "Only the nearest neighbours are listed, so longer bonds may be left out.", "An element's sites are numbered in the order in which the structure lists them.", "Every value leaves out spin–orbit coupling, which in r²SCAN hardly changes the host's gap.", "The host was relaxed with its symmetry kept. On a coarser k-mesh that both codes took, VASP's gap with the supercell's PAW files differs from our DFT code's in HSE06 by −0.021 eV (−0.6%), and in DD-RSH-CAM by −0.032 eV (−0.8%).", "DD-RSH-CAM's share of exact exchange comes from the electronic permittivity in r²SCAN, and wasn't made self-consistent. Fitted to the screening in the random-phase approximation on r²SCAN's bands, its inverse range is 1.39 Å⁻¹.", "The search can still miss a lower structure. In 91 settled defects of a random sample, twelve further random starting structures at each charge that they held lowered the least energy at some Fermi level by over 0.1 eV in 11, in r²SCAN's first supercell. The median of those falls was 0.4 eV (17% of the gap), and the largest 1.9 eV. Counting unstable charges too, 27 of 424 states fell by over 0.1 eV. This record's values include no such further random structures.", "To scale any error here, 0.1 eV is 2.7% of this crystal's gap in HSE06. The tests and other runs of ours that the methods' notes cite mostly used earlier builds of the programs."], "on r²SCAN": ["Aligned by the mean electrostatic potential, HSE06's valence-band top lies 0.67 eV below r²SCAN's, and its conduction-band bottom 0.05 eV above r²SCAN's, whose gap is 2.99 eV with the supercell's settings. Unless it is said below, a deep level stays put while those edges move, so its depth changes by that edge's shift.", "With r²SCAN, VASP also relaxed the states that are stable or nearly so in a larger supercell, of 144 atoms whose images lie 12.4 Å apart, and corrected them likewise. That changed their energies by +0.92 eV at +6, +0.94 eV at +5, +0.93 eV at +4, +0.56 eV at +3, −0.11 eV at +2, −0.16 eV at +1, +0.01 eV at 0 and +0.08 eV at −1. The results include those changes, while the structures and the relaxation that follows a capture are the first cell's. Any other charge takes the change of the nearest one that was repeated. Counting from the valence-band top, the first cell alone gave (+5/+4) at 0.70 eV; (+4/+2) at 1.37 eV; (+2/+1) at 2.40 eV; (+1/0) at 2.46 eV; (0/−1) at 3.46 eV. A still larger cell might move (+4/+2), (+1/0) and the formation energy by up to as much again, either way.", "The level (+4/+2) takes more than one electron at once (negative U), and there the charge +3 lies 0.41 eV higher.", "At a charge of 0, it has 1 N at 1.41 Å, where N had 2 Al at 1.85 Å and 2 Y at 2.12 Å (of which 2 Y are now 3.12 Å away and 2 Al are now 2.19 to 4.70 Å away), and lies 2.8 Å off the site, and one N atom has moved 0.9 Å off its site. At a charge of +1, with one unpaired electron and 42% of the atoms' spin on one B and one N, it has 1 N at 1.37 Å, where N had 2 Al at 1.85 Å and 2 Y at 2.12 Å (of which 2 Y are now 2.77 Å away and 2 Al are now 2.28 to 4.26 Å away), and lies 2.3 Å off the site, and one Al atom has moved 0.9 Å off its site.", "These energies put the crystal 276 meV per atom above its competing phases of other formulas, so it is taken as level with them, which narrows the chemical potentials' range or fixes them.", "Of that relaxation, 0.21 eV is the correction for the cell's size, mostly for the ions' polarisation beyond it. The motion and its forces are only those within the cell. By the forces that set off that motion, the phonons' mean energy is 93 meV, and so the Huang–Rhys factor is 6.7. That makes the band 0.57 eV wide at half its height in the cold, and 0.58 eV at 300 K. The two states' parabolas cross 1.2 eV up, which is the classical barrier to capture without light. Any error in HSE06's gap passes into these energies. Stiff modes rule the phonons' mean energy, so the Huang–Rhys factor is a lower bound. The hole is taken from its band's edge, though by this method it first traps itself in this crystal, by perhaps 0.18 eV, which would lower the zero-phonon line by as much. In our tests of an earlier version of this method in GaN, emission peaks were 0.15 to 0.9 eV too low, or 4 to 26% of its gap.", "At a charge of +5 the correction for the cell's size is 3.6 eV. It takes the charge as a point, and hasn't been tested here at so high a charge, so what rests on that state is less sure than usual.", "N₂ is taken as no richer than at 1000 K and 1 bar, and all else is at 0 K. With the Fermi level less than 1.33 eV above the valence-band top its energy is below zero, so it would form until it had pushed the Fermi level back. No growth is in equilibrium with so unstable a crystal. ", "The size correction reaches 5.4 eV in the first supercell, so the energy at a charge of +6, +5 and +4 is less sure. Its structure at a charge of +5 isn't described here, and may differ by bonds that are broken or made. HSE06 often makes so wide a gap too narrow, by a few tenths of an eV or, in the widest, by over 2 eV, so levels may lie further from one edge or both than is given, and one just inside the true gap may be missed. The edges' error also passes into the formation energies of charged states, and of those with a shallow or localised carrier.", "The chemical potentials rest on energies at 0 K in r²SCAN, by our DFT code, of the elements, the host and any competing phases, each relaxed within its symmetry and searched for lower magnetic states in small cells. Those phases were picked from lists of known and predicted crystals by earlier calculations and learned potentials' estimates, so one may have been missed. Unmeasured cells that seem to be only the host with a little of the guest weren't counted.", "At a charge of −1, 0, +1, +2 and +4 it has moved so far that it is really an interstitial beside a vacancy."], "on HSE06": ["Our DFT code then relaxed the perfect cell and twelve of the defect's structures in HSE06, on the same lattice. The perfect cell's atoms moved by up to 0.01 Å, which gained 0.02 eV, and the defect's structures were given the same moves beforehand. The valence-band top and the gap of 3.73 eV are HSE06's by our DFT code for the crystal's own cell, whose atoms were relaxed likewise, but on a k-mesh and with its symmetry kept. That widened the gap by 0.02 eV.", "At each structure's end our DFT code searched for a lower electronic state, with the net spin free. The atoms were held in that search, so it can miss a state that is lower only once they have moved. For the states that count it found none more than 0.03 eV lower.", "At a charge of −2 the defect was also relaxed from the structure and spin that it has in DD-RSH-CAM, which gave the state that counts, whose gain on relaxing is from there. Last, this hybrid relaxed the defect straight from each supplied structure. At −2 that gave no clearly lower state that is counted.", "With r²SCAN, VASP also relaxed the states that are stable or nearly so in a larger supercell, of 144 atoms whose images lie 12.4 Å apart, and corrected them likewise. That changed their energies by +0.92 eV at +6, +0.94 eV at +5, +0.93 eV at +4, +0.56 eV at +3, −0.11 eV at +2, −0.16 eV at +1, +0.01 eV at 0 and +0.08 eV at −1. HSE06 wasn't run in that cell, and its energies at those charges are given the same changes. A still larger cell might move a level by up to as much again, either way. Any other charge takes the change of the nearest one that was repeated. But the hybrid's state takes +0.78 eV at −2 instead, which is r²SCAN's change for another of its structures or spins.", "As the Fermi level rises through the gap, the defect's charge goes from +5 to +4, then +2, then +1, then 0, then −1. (+5/+4) lies 0.59 eV above the valence-band top and 3.14 eV below the conduction-band bottom. (+4/+2) lies 0.93 eV above the valence-band top and 2.80 eV below the conduction-band bottom.", "At a charge of −1, with one unpaired electron and 34% of the atoms' spin on one B, it has 1 N at 1.49 Å, where N had 2 Al at 1.86 Å and 2 Y at 2.12 Å (of which 2 Y are now 3.12 Å away and 2 Al are now 2.14 to 4.75 Å away), and lies 2.9 Å off the site, and one N atom has moved 1.0 Å off its site. At a charge of 0, it has 1 N at 1.41 Å, where N had 2 Al at 1.86 Å and 2 Y at 2.12 Å (of which 2 Y are now 3.13 Å away and 2 Al are now 2.18 to 4.69 Å away), and lies 2.8 Å off the site, and one N atom has moved 0.9 Å off its site. At a charge of +2, it has 1 N at 1.30 Å, where N had 2 Al at 1.86 Å and 2 Y at 2.12 Å (of which 2 Y are now 2.85 Å away and 2 Al are now 2.37 to 4.37 Å away), and lies 2.4 Å off the site, and one Al atom has moved 1.0 Å off its site.", "The defect's own relaxation in HSE06 gained 0.03 eV at +6, 0.03 eV at +5, 0.03 eV at +4, 0.01 eV at +3, 0.02 eV at +2, 0.02 eV at +1, 0.03 eV at 0, 0.01 eV at −1 and 0.02 eV at −2.", "Of that relaxation, 0.21 eV is the correction for the cell's size, mostly for the ions' polarisation beyond it. The motion and its forces are only those within the cell. By the forces that set off that motion, the phonons' mean energy is 97 meV, and so the Huang–Rhys factor is 6.9. That makes the band 0.60 eV wide at half its height in the cold, and 0.61 eV at 300 K. The two states' parabolas cross 1.1 eV up, which is the classical barrier to capture without light. Any error in HSE06's gap passes into these energies. Stiff modes rule the phonons' mean energy, so the Huang–Rhys factor is a lower bound. This hybrid's light, as it's calculated here, wasn't checked against measurement.", "At a charge of +5 the correction for the cell's size is 3.5 eV. It takes the charge as a point, and hasn't been tested here at so high a charge, so what rests on that state is less sure than usual.", "The charge +1 is stable by only 0.09 eV, which is within this method's error, so it may not be stable at all. HSE06 often makes so wide a gap too narrow, by a few tenths of an eV or, in the widest, by over 2 eV, so levels may lie further from one edge or both than is given, and one just inside the true gap may be missed.", "At a charge of −1, 0, +1, +2 and +4 it has moved so far that it is really an interstitial beside a vacancy."], "on DD-RSH-CAM": ["Our DFT code then relaxed the perfect cell and twelve of the defect's structures in DD-RSH-CAM, on the same lattice. The perfect cell's atoms moved by up to 0.01 Å, which gained 0.03 eV, and the defect's structures were given the same moves beforehand. The valence-band top and the gap of 4.26 eV are DD-RSH-CAM's by our DFT code for the crystal's own cell, whose atoms were relaxed likewise, but on a k-mesh and with its symmetry kept. That widened the gap by 0.04 eV. DD-RSH-CAM's share of exact exchange falls from 100% at short range to 20% at long range, which is the inverse of the crystal's electronic permittivity, and is half way between at 0.3 Å.", "At each structure's end our DFT code searched for a lower electronic state, with the net spin free. The atoms were held in that search, so it can miss a state that is lower only once they have moved. At a charge of −2 the state that counts is that search's, with opposed moments and no net spin, and lies 0.09 eV below the state with no net spin from which the search began, which is part of its gain on relaxing.", "At a charge of −2 the defect was also relaxed from the structure and spin that it has in HSE06, which gave no clearly lower state that it holds tightly. Last, this hybrid relaxed the defect straight from each supplied structure. At −2 that gave no clearly lower state that is counted.", "With r²SCAN, VASP also relaxed the states that are stable or nearly so in a larger supercell, of 144 atoms whose images lie 12.4 Å apart, and corrected them likewise. That changed their energies by +0.92 eV at +6, +0.94 eV at +5, +0.93 eV at +4, +0.56 eV at +3, −0.11 eV at +2, −0.16 eV at +1, +0.01 eV at 0 and +0.08 eV at −1. DD-RSH-CAM wasn't run in that cell, and its energies at those charges are given the same changes. A still larger cell might move a level by up to as much again, either way. Any other charge takes the change of the nearest one that was repeated. But the hybrid's state takes +0.78 eV at −2 instead, which is r²SCAN's change for another of its structures or spins.", "As the Fermi level rises through the gap, the defect's charge goes from +6 to +5, then +4, then +2, then +1, then 0, then −1, then −2. (+6/+5) lies 0.06 eV above the valence-band top and 4.20 eV below the conduction-band bottom. (+5/+4) lies 1.02 eV above the valence-band top and 3.24 eV below the conduction-band bottom. (+4/+2) lies 1.38 eV above the valence-band top and 2.88 eV below the conduction-band bottom.", "At a charge of −1, with one unpaired electron and 33% of the atoms' spin on one B, it has 1 N at 1.49 Å, where N had 2 Al at 1.85 Å and 2 Y at 2.12 Å (of which 2 Y are now 3.13 Å away and 2 Al are now 2.14 to 4.76 Å away), and lies 2.9 Å off the site, and one N atom has moved 1.0 Å off its site. At a charge of 0, it has 1 N at 1.40 Å, where N had 2 Al at 1.85 Å and 2 Y at 2.12 Å (of which 2 Y are now 3.14 Å away and 2 Al are now 2.19 to 4.72 Å away), and lies 2.8 Å off the site, and one N atom has moved 0.9 Å off its site. At a charge of +2, it has 1 N at 1.30 Å, where N had 2 Al at 1.85 Å and 2 Y at 2.12 Å (of which 2 Y are now 2.87 Å away and 2 Al are now 2.39 to 4.39 Å away), and lies 2.4 Å off the site, and one Al atom has moved 1.0 Å off its site.", "The defect's own relaxation in DD-RSH-CAM gained 0.06 eV at +6, 0.08 eV at +5, 0.08 eV at +4, 0.04 eV at +3, 0.05 eV at +2, 0.06 eV at +1, 0.06 eV at 0, 0.04 eV at −1 and 1.31 eV at −2.", "Of that relaxation, 0.21 eV is the correction for the cell's size, mostly for the ions' polarisation beyond it. The motion and its forces are only those within the cell. By the forces that set off that motion, the phonons' mean energy is 99 meV, and so the Huang–Rhys factor is 6.7. That makes the band 0.61 eV wide at half its height in the cold, and 0.62 eV at 300 K. The two states' parabolas cross 1.7 eV up, which is the classical barrier to capture without light. Any error in DD-RSH-CAM's gap passes into these energies. Stiff modes rule the phonons' mean energy, so the Huang–Rhys factor is a lower bound. This hybrid's light, as it's calculated here, wasn't checked against measurement.", "That near the valence-band top, and at so high a charge, (+6/+5) may not lie in the gap at all, given the error of the correction for the cell's size. That near the conduction-band bottom, and at so high a charge, (−1/−2) may not lie in the gap at all, given the error of the correction for the cell's size. At a charge of +6 the correction for the cell's size is 5.3 eV. It takes the charge as a point, and hasn't been tested here at so high a charge, so what rests on that state is less sure than usual.", "The charges +1 and −1 are stable by 0.10 eV at most, which is within this method's error, so they may not all be stable. In the study in r²SCAN, the last hole at a charge of +6 is bound hardly more deeply, if at all, than one that traps itself in the perfect crystal, which gains perhaps 0.18 eV with its self-interaction avoided. So it may belong or pass to the host, and that charge may not be stable.", "At a charge of −2, −1, 0, +1 and +2 it has moved so far that it is really an interstitial beside a vacancy."]}, "run_times": ["HSE06 single point, with a search for lower states, in our DFT code, 2 runs (72 atoms): 175 to 244 s each on 8 vCPUs (AMD EPYC, Intel Xeon).", "HSE06 relaxation, with a search for lower states, in our DFT code, 13 runs (72 atoms): 117 to 3,045 s each on 8 vCPUs (AMD EPYC, Intel Xeon).", "HSE06 band edges of the host in our DFT code (8 atoms): 15 s on 16 vCPUs (AMD EPYC).", "HSE06 relaxation of the host's own cell in our DFT code (8 atoms): 34 s on 8 vCPUs (AMD EPYC).", "HSE06 band edges of the host in our DFT code (8 atoms): 35 s on 8 vCPUs (Intel Xeon).", "DD-RSH-CAM single point, with a search for lower states, in our DFT code, 2 runs (72 atoms): 116 to 261 s each on 8 vCPUs (AMD EPYC).", "DD-RSH-CAM relaxation, with a search for lower states, in our DFT code, 14 runs (72 atoms): 179 to 4,076 s each on 8 vCPUs (AMD EPYC, Intel Xeon).", "DD-RSH-CAM band edges of the host in our DFT code (8 atoms): 25 s on 16 vCPUs (AMD EPYC).", "DD-RSH-CAM relaxation of the host's own cell in our DFT code (8 atoms): 42 s on 8 vCPUs (AMD EPYC).", "DD-RSH-CAM band edges of the host in our DFT code (8 atoms): 39 s on 8 vCPUs (AMD EPYC).", "HSE06 single point of a reference in our DFT code, 2 runs (2 to 12 atoms): 8 to 19 s each on 8 vCPUs (AMD EPYC).", "r²SCAN single point, with a search for lower states, in our DFT code, 7 runs (72 atoms): 29 to 196 s each on 8 vCPUs (AMD EPYC, Intel Xeon).", "r²SCAN single point of a reference in our DFT code, 2 runs (2 to 12 atoms): 3 s each on 8 vCPUs (AMD EPYC).", "G₀W₀ of the host in our DFT code (8 atoms): 34 s on 16 vCPUs (Intel Xeon).", "G₀W₀ of a doped supercell in our DFT code, 3 runs (72 atoms): 40 to 137 s each on 16 vCPUs (AMD EPYC)."]}